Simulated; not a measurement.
{"formula": "Hf2CuSi4", "space_group": "Cmcm", "property": "optical response and colour of a metal", "method": {"name": "r²SCAN", "program": "dft", "known_error": "In our tests on 21 metals, its reflectance near 633 nm missed the measured one by 4 percentage points in the median, but by 19 to 28 in copper, TiN and AuAl₂, and in an earlier test by 38 in VN."}, "notes": ["The spectrum is that of independent particles, without local fields or spin–orbit coupling. The free electrons' damping isn't calculated, but taken as 0.1 eV. The transitions between bands are smeared by 0.1 eV, and their lifetimes, which would smooth peaks and dips, are left out.", "A reflectance is a flat surface's at normal incidence, and the colour is that of its mirror reflection in daylight. They and ε are means over polarisations. The film is free-standing and has that mean ε, and the sunlight is AM1.5G. The sphere is far smaller than the wavelength, and a value for a range is a mean over photon energy.", "The lowest plasmon is taken as the first energy at which ε₁ rises through zero with an ε₂ under 2, or under 5 if that zero is sharp. The strongest peak of energy loss can lie far higher. Over 8 eV ε₁ often grazes zero, so the plasmon can be many eV wide, and another zero could have counted. Its energy hasn't been tested against measurement."], "values": {"unscreened_plasma_energy_of_free_electrons_eV": 3.53, "least_unscreened_plasma_energy_over_polarisations_eV": 2.16, "polarisation_of_plasmon_and_onset": "along a", "lowest_plasmon_eV": 19.1, "interband_onset_eV": null, "reflectance_percent": {"450 nm": 52, "550 nm": 53, "633 nm": 54, "650 nm": 54}, "permittivity_at_633_nm": {"ε1": 5.1, "ε2": 24}, "interband_ε2": {"0.5 eV": 36, "0.75 eV": 36, "1 eV": 41, "1.25 eV": 31, "1.5 eV": 27, "2 eV": 24, "3 eV": 18, "5 eV": 14}, "colour_CIELAB": {"L*": 78, "a*": 0, "b*": 1, "C*": 1}, "sunlight_absorbed_by_an_opaque_piece_percent": 44, "daylight_through_a_10_nm_film_percent": 19, "width_of_hyperbolic_range_eV": 0.0, "absorption_of_a_small_sphere_in_water_um2_per_um3": {"400 to 700 nm": 11, "700 to 1350 nm": 4.2}, "mean_interband_ε2_from_800_to_2500_nm": 34}, "structure": {"cell": {"a": 3.662, "b": 32.474, "c": 3.654}, "sites": [["Hf", "4c", 0, 0.0468, 0.25], ["Hf", "4c", 0, 0.3236, 0.25], ["Cu", "4c", 0, 0.75, 0.25], ["Si", "4c", 0, 0.203, 0.25], ["Si", "4c", 0, 0.4759, 0.25], ["Si", "4c", 0, 0.6122, 0.25], ["Si", "4c", 0, 0.8876, 0.25]], "relaxed_in": "r²SCAN", "starting_structure": "a calculated one from the Materials Project"}, "ground_state": {"method": "r²SCAN", "program": "dft", "energy_above_hull_meV_per_atom": 3, "magnetic_order": "none"}, "notes_on_the_results": {"notes": ["The free electrons' plasma energy is 3.53 eV (4.2 along a, 2.2 along b and 3.8 along c). The plasmon is given for light polarised along a, where the crystal conducts best. That polarisation's ε₁ first rises through zero at 0.65 eV, but with an ε₂ of 45 that is too damped to count as a plasmon. The lowest zero that is sharp, or has little loss, is the plasmon at 19.10 eV.", "For light polarised along a, the ε₂ of the transitions between bands is already over 1 at 0.3 eV, the lowest energy that is looked at, so no onset is given. A clear window, in which it stays under 1 just above the plasmon, is looked for only where the plasmon lies under 5 eV.", "At 633 nm, depending on the polarisation, it reflects 53% along a, 56% along b and 53% along c, a contrast of 3 points.", "The absorption of a small sphere of it in water has no strong, clear peak between 0.5 and 5 eV, but rises to 39 μm² per μm³ by 5 eV. The sphere's plasmon needs ε₁ near −3.5 and a small ε₂.", "From 2.60 eV to 3.04 eV, ε₁ is negative for one polarisation and positive for another, and that is the widest of several such stretches. But to count as hyperbolic it has to be larger in size than ε₂ in both, and no such range is 0.05 eV wide. Within that stretch it comes nearest at 2.84 eV, where ε is 3.0 + 20i along a, −1.4 + 20i along b and 4.3 + 19i along c."]}, "run_times": {"this_property": ["r²SCAN single point with independent-particle optics (14 atoms, 288 k-points, 86 empty bands): 52 min on 4 vCPUs (AMD EPYC)."]}}